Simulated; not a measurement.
{"material": "amorphous Hf₇₆Al₂₄ oxynitride with 50% N", "nominal_atomic_percent": {"Al": 9.58, "Hf": 30.35, "N": 30.03, "O": 30.03}, "how_its_cells_were_made": "The learned potential PET-MAD-S 1.6 cooled 6 melts of about 98 atoms (starting temperature 4300 to 4500 K) at 95 to 99 K/ps, with its pressure corrected to DFT's, to 45% of their starting temperature, and then to 300 K in a few ps. VASP, in r²SCAN+rVV10 without spin, then relaxed each glass's atoms and volume at 0 K. Springs kept the hot anions from pairing. So fast a quench leaves more disorder than a real glass has, and the composition may really crystallise or unmix.", "cell": "Number 1 of 6. One cell's values scatter about the glass's.", "atoms_in_the_cell": {"Al": 10, "Hf": 30, "N": 30, "O": 30}, "structure": {"method": "A learned potential's quench, last relaxed in r²SCAN+rVV10 by our DFT code.", "cubic_cell_side_angstrom": 10.629, "positions_angstrom": {"Al": [[3.25, 4.96, 4.48], [5.52, 10.14, 4.9], [1.86, 8.23, 8.61], [4.84, 9.3, 0.61], [9.53, 8.79, 9.12], [7.37, 3.14, 7.67], [5.62, 1.85, 10.54], [3.8, 8.12, 6.23], [6.47, 2.41, 4.73], [9.33, 5.18, 5.81]], "Hf": [[4.25, 0.09, 8.27], [3.57, 1.52, 3.0], [2.83, 6.32, 1.29], [10.41, 8.54, 1.2], [8.08, 8.17, 3.96], [7.6, 10.54, 1.64], [5.27, 7.43, 2.99], [9.25, 0.83, 6.21], [6.0, 5.75, 5.98], [8.24, 6.11, 8.38], [0.97, 3.36, 4.76], [0.19, 5.59, 10.48], [8.01, 0.67, 9.33], [8.01, 3.9, 0.04], [1.85, 0.24, 6.19], [10.44, 6.07, 3.15], [4.32, 3.16, 6.69], [3.54, 3.84, 9.94], [7.11, 9.09, 7.33], [2.52, 9.0, 3.29], [0.31, 8.11, 5.55], [7.47, 7.26, 0.67], [1.71, 0.04, 10.32], [5.14, 6.53, 9.07], [8.87, 2.94, 2.84], [0.17, 3.06, 8.04], [2.15, 5.54, 7.41], [0.2, 0.13, 3.38], [5.36, 4.36, 2.61], [1.09, 2.73, 1.29]], "N": [[10.5, 10.08, 5.42], [9.28, 7.05, 10.13], [0.51, 1.9, 6.33], [6.97, 5.59, 9.92], [9.71, 4.35, 1.46], [2.18, 10.09, 8.04], [6.43, 7.09, 7.57], [5.38, 1.09, 4.02], [8.9, 10.24, 7.89], [0.68, 8.15, 3.5], [6.31, 10.44, 8.68], [3.89, 5.78, 2.94], [0.18, 4.72, 6.85], [7.77, 4.75, 6.77], [8.53, 9.63, 0.07], [0.61, 8.96, 9.85], [2.71, 3.22, 3.47], [6.65, 8.71, 2.24], [1.08, 10.08, 1.64], [3.68, 8.27, 1.68], [6.97, 2.61, 9.43], [8.05, 1.92, 1.19], [4.4, 4.73, 8.07], [6.55, 6.95, 4.54], [2.3, 0.31, 4.0], [0.13, 2.12, 3.13], [0.81, 6.74, 1.38], [5.06, 4.09, 4.95], [1.95, 4.38, 0.59], [9.4, 6.84, 4.95]], "O": [[9.72, 4.29, 4.31], [4.96, 9.53, 6.57], [7.02, 3.56, 3.4], [8.24, 1.78, 4.72], [1.13, 7.33, 7.21], [2.33, 8.82, 5.52], [8.93, 7.87, 7.65], [9.05, 9.87, 2.91], [0.58, 1.81, 10.08], [6.42, 5.88, 1.89], [7.27, 9.68, 5.34], [2.01, 3.72, 8.56], [3.73, 6.38, 5.79], [5.78, 8.06, 10.35], [4.46, 8.8, 4.29], [5.65, 0.31, 0.85], [1.43, 5.42, 4.21], [3.55, 1.3, 6.69], [5.01, 3.15, 0.99], [4.22, 5.62, 0.04], [4.27, 1.94, 9.3], [8.9, 7.27, 2.25], [3.59, 7.68, 8.06], [2.61, 4.01, 5.98], [8.88, 2.2, 7.77], [2.71, 1.53, 1.08], [1.78, 6.37, 9.36], [9.43, 4.32, 9.29], [3.64, 9.96, 10.12], [6.26, 2.33, 6.57]]}}, "density": {"method": "The volume that VASP's r²SCAN+rVV10 gave after the learned potential's quench.", "known_error": "It was 4% from the measured density (root mean square) in 45 oxide glasses and dense films.", "g_per_cm3": 9.02}, "thermal_conductivity": {"method": "Calculated by the harmonic theory of Allen and Feldman, in r²SCAN+rVV10 without spin, by our plane-wave PAW DFT code. That relaxed the cell's atoms again at its volume, to 0.003 eV/Å, and found its force constants by perturbation theory, at 500 eV and Γ. They were interpolated to 4×4×4 wavevectors, with the long-ranged forces of the Born charges. A mode's diffusivity sums its couplings to the others by the heat flux, and we gave that sum's delta function a Gaussian's standard deviation of 1.2 meV, which is four spacings of the lower half of the modes. The modes have Bose–Einstein statistics, and the structure is frozen at every temperature. Anharmonicity, the long free paths of sound waves, any electrons' heat and a film's interfaces are left out.", "known_error": "It usually reads low, and it failed its check on films. For about 55 bulk oxide glasses at room temperature, it gave a median 0.8 of the measured value, and 0.65 to 1.1 for eight in ten. About a quarter of those were measured as diffusivities, which we multiplied by our own heat capacities. For 19 oxide and nitride films the median was 0.8 too, but that range was 0.5 to 1.6, and it predicted the changes between one laboratory's films no better than assuming none. In–Zn and In–Ga–Zn oxides read 0.45 to 0.75, and no oxide of Hf or Zr could be checked. Other temperatures are nearly unchecked, and the cold values can be much lower still, as Si₃N₄'s was at 100 K.", "at_300_k_w_per_m_k": 0.817, "along_x_y_and_z_at_300_k_w_per_m_k": [0.796, 0.849, 0.806], "by_temperature_w_per_m_k": {"100 K": 0.381, "150 K": 0.531, "200 K": 0.653, "250 K": 0.747, "300 K": 0.817, "400 K": 0.909, "500 K": 0.961, "600 K": 0.993}}, "dielectric_response": {"method": "Perturbation theory in r²SCAN+rVV10 by our DFT code, on a shifted 2×2×2 mesh, with the ions' part from the harmonic modes at Γ. One soft mode can dominate that part in a cell.", "known_error": "These weren't themselves checked against measurements. In 356 oxide cells both constants were a median 2% above those of a method in VASP, whose static constant erred by about 25% against measured oxides. That one was 1.6 to 1.8 times too high for five of nine films with much La or Zr, and only 0.4 to 0.6 of the four highest measured constants, those of Nb₂O₅, SrTa₂O₆, LaLuO₃ and a bismuth borate.", "electronic_dielectric_constant": 5.75, "static_dielectric_constant": 23.7, "mean_born_charges_e": {"Al": 3.08, "Hf": 4.77, "N": -3.21, "O": -2.59}}, "run_times": ["r²SCAN+rVV10 relaxation, perturbation theory with a field and Allen–Feldman sums in our DFT code (100 atoms): 763 s on 16 vCPUs (AMD EPYC)."]}